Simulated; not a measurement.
{"formula": "Ag2In2GeS6", "space_group": "Cc", "property": "spin–orbit splittings at the band edges", "method": {"name": "r²SCAN with spin–orbit coupling", "program": "dft", "known_error": "In our tests on 11 semiconductors with no atom heavier than tellurium, r²SCAN's split-off energies were typically 5% under the measured ones (in Carrier and Wei, arXiv:cond-mat/0403409), while its gaps are usually too narrow, and its spin splittings have had only one test against measurement (Sakano et al., arXiv:1205.3005)."}, "notes": ["The bands, and so the gap, were made self-consistent with spin–orbit coupling, with no atom moved.", "The remaining notes are on the crystal's structure and ground state.", "r²SCAN puts Cu's and Ag's filled d levels too high, so such a compound's gap is typically 0.6 to 1.1 eV too narrow, and can close."], "caution": "The crystal's structure or ground state is in some doubt; see the notes after the results.", "structure": {"cell": {"a": 12.338, "b": 7.255, "c": 12.313, "beta": 109.51}, "sites": [["Ag", "4a", 0, 0.0888, 0], ["Ag", "4a", 0.1991, 0.2845, 0.6499], ["In", "4a", 0.0192, 0.4062, 0.3017], ["In", "4a", 0.3398, 0.0652, 0.9984], ["Ge", "4a", 0.2724, 0.235, 0.2431], ["S", "4a", 0.0085, 0.2613, 0.4812], ["S", "4a", 0.1985, 0.0065, 0.8007], ["S", "4a", 0.2005, 0.2579, 0.0542], ["S", "4a", 0.2207, 0.4841, 0.3175], ["S", "4a", 0.3929, 0.2243, 0.6142], ["S", "4a", 0.4608, 0.2405, 0.2961]], "relaxed_in": "r²SCAN", "starting_structure": "a calculated one from the Materials Project"}, "values": {"r²SCAN_gap_without_the_coupling_eV": 1.38, "r²SCAN_gap_with_the_coupling_eV": 1.37, "valence_top_at": "Γ", "conduction_bottom_at": "Γ", "valence_spin_splitting_meV": 0, "valence_spin_splitting_coefficient_α_eV_Å": "under 0.05", "conduction_spin_splitting_meV": 0, "conduction_spin_splitting_coefficient_α_eV_Å": "under 0.05"}, "measured": ["Measured: band gap 2.3 eV (monoclinic).", "Measured: band gap 1.96 eV (monoclinic).", "Measured: optical gap 1.96 eV (single crystal, 300 K, at fixed absorption level 300 cm-1, optical transmission)."], "ground_state": {"method": "r²SCAN", "program": "dft", "energy_above_hull_meV_per_atom": 0, "magnetic_order": "none"}, "notes_on_the_results": {"notes": ["Without the coupling, neither edge is a threefold level that lies clear of the other bands, so no split-off energy is given.", "Spins at the valence edge: the band's two branches lie within 1 meV of each other. Near Γ they have no splitting that is linear in k, or one with a coefficient under 0.05 eV Å. The fit gives about 0.046, which is too small to be resolved here.", "Spins at the conduction edge: the band's two branches lie within 1 meV of each other. Near Γ they have no splitting that is linear in k, or one with a coefficient under 0.05 eV Å. The fit gives about 0.009, which is too small to be resolved here.", "The remaining notes are on the crystal's structure and ground state.", "Learned potentials relaxed some other structures of this formula and put them higher, and DFT didn't calculate them, so one may still be lower."]}, "run_times": {"this_property": ["r²SCAN+SOC single point with band energies (22 atoms, 24 k-points, with a search for the band edges over many further k-points): 2.8 min on 16 vCPUs (AMD EPYC)."]}}